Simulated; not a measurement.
{"formula": "Si3N4", "space_group": "P31c", "property": "point defect", "of": {"defect": "V on Si's site", "site": ["Si", "6c", 0.082, 0.5125, 0]}, "method": {"name": "r²SCAN supercell at one k-point, searched from several starting structures in PBEsol, corrected for its size, and set against HSE06's band edges, with the energies of the states that are stable or nearly so from a larger supercell of 168 atoms", "program": "VASP 6.6.1, with our DFT code for the band edges and the permittivity, and pydefect 0.10.1 for the correction", "known_error": "Twenty-nine levels of Ti to Cu, nearly all in tetrahedral semiconductors, were 0.2 eV from measured ones on average, but both in gaps of over 3.5 eV were 0.8 too high; formation energies were 0.5 eV off for Schottky and Frenkel pairs, nearly all in halides, and a like calculation of neutral oxygen vacancies was 0.8 eV off; those tests had no larger supercell. This method failed a later check on 3d metals on a host atom's site, though it would have passed without the cases in Ge. It missed 8 of 35 measured levels, and we allowed at most a fifth. With each missed one put at a band edge, it was off by 19% of the gap on average, and a guess of mid-gap by 23%. That leaves out 10 more, which it hadn't been run for. Of the 19 in hosts other than Ge it missed 1, and was off by 10%, against that guess's 24%."}, "notes": ["Where V has a partly filled d or f shell, its levels are less sure, since r²SCAN misplaces such a shell.", "The remaining notes are on the crystal's structure and ground state.", "The gap in r²SCAN is typically 20 to 30% too narrow, by our tests."], "caution": "Some of these results are doubtful; see the notes after them.", "structure": {"cell": {"a": 7.752, "c": 5.62}, "sites": [["Si", "6c", 0.082, 0.5125, 0], ["Si", "6c", 0.0863, 0.8329, 0.2921], ["N", "2a", 0, 0, 0.2927], ["N", "2b", "1/3", "2/3", 0.9444], ["N", "6c", 0.0034, 0.6852, 0.0386], ["N", "6c", 0.0455, 0.3902, 0.2727]], "relaxed_in": "r²SCAN", "starting_structure": "a calculated one from the Materials Project"}, "values": {"host_band_gap_eV": 6.13, "stable_charges": [1, 0, -1, -2], "transition_levels": [{"charges": "+1/0", "above_valence_band_eV": 1.81, "below_conduction_band_eV": 4.32}, {"charges": "0/-1", "above_valence_band_eV": 3.06, "below_conduction_band_eV": 3.08}, {"charges": "-1/-2", "above_valence_band_eV": 5.74, "below_conduction_band_eV": 0.4}], "formation_energy_with_fermi_level_at_valence_band_top_eV": {"+1": -0.04, "0": 1.77, "-1": 4.83, "-2": 10.57, "-3": 16.84}, "formation_energy_with_fermi_level_in_mid_gap_eV": 1.76, "growth_for_these_energies": {"favours_the_defect": "most", "chemical_potentials_from_elements_at_0_K_eV": {"V": -1.68, "Si": -1.61}, "in_equilibrium_with": ["N₂ gas at 1000 K and 1 bar", "solid VN from the Materials Project"]}, "unpaired_electrons": {"+1": 0, "0": 1, "-1": 2, "-2": 3}, "capture_of_a_carrier": {"charge_before": 0, "captures": "electron", "zero_phonon_line_eV": 3.08, "relaxation_energy_eV": 0.67, "mean_phonon_energy_meV": 108, "huang_rhys_factor": 6.2, "classical_barrier_to_nonradiative_capture_eV": 2.18, "emission_peak_if_radiative_eV": 2.41, "emission_width_at_300_K_eV": 0.64}}, "ground_state": {"method": "r²SCAN", "program": "our DFT code", "energy_above_hull_meV_per_atom": 0, "magnetic_order": "none"}, "notes_on_the_results": {"notes": ["Charges from +1 to −3 were calculated, in a supercell of 84 atoms whose images lie 9.6 Å apart. There, at one mean-value k-point, away from Γ, VASP relaxed 73 defect structures with PBEsol, and then, with r²SCAN, the best at each charge that the defect held. A relaxation stops, often at its first step in the second functional, once it is predicted to gain under 4 meV more in the first or 8 meV in the second, and that gain is counted. One that runs out of steps may have up to 50 meV left. The size correction (after Kumagai and Oba) uses a static permittivity of 7.6 to 7.8 by axis. Each of two sites of Si had its own search through the charges. The numbers here are for the site Si1, on which the defect costs least in r²SCAN, to within 0.05 eV, at a charge of 0.", "Aligned by the mean electrostatic potential, HSE06's valence-band top lies 0.70 eV below r²SCAN's, and its conduction-band bottom 0.10 eV above r²SCAN's, whose gap is 5.33 eV with the supercell's settings. Unless it is said below, a deep level stays put while those edges move, so its depth changes by that edge's shift.", "With r²SCAN, VASP also relaxed the states that are stable or nearly so in a larger supercell, of 168 atoms whose images lie 13.4 Å apart, and corrected them likewise. That changed their energies by −0.01 eV at +1, −0.01 eV at 0, −0.03 eV at −1, −0.10 eV at −2 and +0.05 eV at −3. The results include those changes, while the structures, the relaxation that follows a capture and any other state's energy are the first cell's. Counting from the valence-band top, the first cell alone gave (+1/0) at 1.81 eV; (0/−1) at 3.07 eV; (−1/−2) at 5.81 eV; (−2/−3) at 6.11 eV.", "At a charge of +1, it has 4 N at 1.81 Å, where Si had 4 N at 1.74 Å. At a charge of 0, with one unpaired electron and 90% of the atoms' spin on one V, it has 4 N at 1.85 to 1.88 Å, where Si had 4 N at 1.74 Å. At a charge of −1, with two unpaired electrons and 95% of the atoms' spin on one V, it has 4 N at 1.90 to 2.01 Å, where Si had 4 N at 1.74 Å. At a charge of −2, with three unpaired electrons and 95% of the atoms' spin on one V, it has 4 N at 1.97 to 2.08 Å, where Si had 4 N at 1.74 Å, and lies 0.3 Å off the site.", "At a charge of 0 the defect can capture an electron from the conduction-band bottom, which frees 3.08 eV. The atoms then move, by 1.0 amu^½ Å in mass-weighted distance, and give 0.67 eV to phonons, so the emission peaks at 2.41 eV. Of that relaxation, 0.24 eV is the correction for the cell's size, mostly for the ions' polarisation beyond it. The motion and its forces are only those within the cell. By the forces that set off that motion, the phonons' mean energy is 108 meV, and so the Huang–Rhys factor is 6.2. That makes the band 0.63 eV wide at half its height in the cold, and 0.64 eV at 300 K. The two states' parabolas cross 2.2 eV up, which is the classical barrier to capture without light. Any error in HSE06's gap passes into these energies. Stiff modes rule the phonons' mean energy, so the Huang–Rhys factor is a lower bound. This isn't the light of a transition within V's own d or f shells, which wasn't calculated. The electron is taken from its band's edge, though by this method it first traps itself in this crystal, by 0.36 eV, which would lower the zero-phonon line by as much. In our tests in GaN, this method's emission peaks were 0.15 to 0.9 eV too low.", "The levels on the other site are only for information, and are from r²SCAN's energies in the first supercell, counted from HSE06's valence-band top. On Si2 it costs 0.30 eV more in mid-gap, and has (+1/0) at 1.92 eV; (0/−1) at 3.10 eV; (−1/−2) at 5.57 eV; (−2/−3) at 6.13 eV.", "N₂ is taken as no richer than at 1000 K and 1 bar, and all else is at 0 K. With the Fermi level less than 0.04 eV above the valence-band top, or less than 1.30 eV below the conduction-band bottom, its energy is below zero, so it would form until it had pushed the Fermi level back.", "The size correction reaches 2.2 eV in the first supercell, so the energy at a charge of −3 is less sure. By this method, the last electron at a charge of −2 is bound hardly more deeply, if at all, than one that traps itself in the perfect crystal, which gains 0.36 eV with its self-interaction avoided. So it may belong or pass to the host, and that charge may not be stable. Only the nearest neighbours are listed, so longer bonds may be left out. An element's sites are numbered in the order in which the structure lists them. HSE06 often makes so wide a gap too narrow, by a few tenths of an eV or, in the widest, by over 2 eV, so levels may lie further from one edge or both than is given, and one just inside the true gap may be missed. The edges' error also passes into the formation energies of charged states, and of those with a shallow or localised carrier.", "Another form of this crystal is 3 meV per atom lower, so this one may be unstable to a distortion that this supercell can't hold.", "The functionals r²SCAN, HSE06 and DD-RSH-CAM agree that this defect can turn positive (a donor level) or negative (an acceptor level), and that it is stable at a charge of +1, 0, −1 and −2. A level counts here however deep it is, and needn't dope the crystal. Of the levels that can be compared, (+1/0) differs most: r²SCAN, HSE06 and DD-RSH-CAM put it 30%, 21% and 15% of the way up their gaps, and differ by 15% of the gap. These results aren't independent: each hybrid starts from r²SCAN's structures and spins and tries no other charge, and r²SCAN takes HSE06's band edges.", "Across a series of dopants on Si's site in this crystal, r²SCAN, HSE06 and DD-RSH-CAM mostly agree on the trend of the levels that all three give as values. Among 11 dopants, 38 pairs of those levels have the same charges and lie at least 5% of the gap apart in some functional, and all three put 37 of these pairs in the same order. That leaves out any level that one of them doesn't settle, on which they may agree less. On whether a dopant can turn positive, negative, both or neither anywhere in the gap, they agree for 6 of the 7 whose stable charges all three give."]}, "run_times": {"this_property": ["Our DFT code, r²SCAN single point (28 atoms, 36 k-points): 8 s on 4 vCPUs (AMD EPYC).", "Our DFT code, HSE06 single point with band energies (28 atoms, 24 k-points, bands at 1 k-point): 51 s on 16 vCPUs (AMD EPYC).", "Our DFT code, r²SCAN single point with band energies (28 atoms, 80 k-points, bands at 4 k-points): 10 s on 4 vCPUs (AMD EPYC).", "Our DFT code, r²SCAN DFPT Γ-point phonons, permittivity and Born charges with their ground state (28 atoms, 36 k-points, further k-points of its own for the field's response): 52 s on 16 vCPUs (AMD EPYC).", "pydefect, finite-size charge corrections, 83 runs: 2 to 4 s each on 4 vCPUs, summing to 3.0 min.", "Its runs, timed or not, include those on the perfect crystal, and any on an element, but not those behind its hull of competing phases."]}}